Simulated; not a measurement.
{"formula": "Pd5Ag", "space_group": "Cmmm", "property": "plasma frequency and Fermi velocity", "method": {"name": "r²SCAN", "program": "The DFT code and BoltzTraP2 26.3.1", "known_error": "In our tests on 28 metals, its plasma frequencies missed the measured ones by 13% in the median and were mostly too high, most of all in the magnets Fe and FeSn, at 1.7 and 2.6 times the measured."}, "notes": ["BoltzTraP2 interpolated the bands from 2448 irreducible k-points. The sums over the Fermi surface are at 300 K, without spin–orbit coupling. The plasma frequency is Drude's, unscreened. All electrons are taken to have one mean free path λ, which isn't calculated. Correlations that make electrons heavier are left out.", "These are the figures of the magnetic order that is given, and can change much with that order."], "caution": "The crystal's structure or ground state is in some doubt; see the notes after the results.", "values": {"plasma_frequency_eV": 5.29, "rms_fermi_velocity_1e5_m_per_s": 3.67, "resistivity_times_mean_free_path_1e-16_ohm_m2": 8.37, "lowest_plasma_frequency_eV": 5.06, "highest_plasma_frequency_eV": 5.49, "resistivity_times_mean_free_path_along_best_axis_1e-16_ohm_m2": 7.57, "resistivity_times_mean_free_path_along_worst_axis_1e-16_ohm_m2": 9.34, "spin_polarisation_of_current_percent": 12}, "structure": {"cell": {"a": 3.937, "b": 11.882, "c": 3.923}, "sites": [["Pd", "2a", 0, 0, 0], ["Pd", "4i", 0, 0.3315, 0], ["Pd", "4j", 0, 0.167, 0.5], ["Ag", "2c", 0.5, 0, 0.5]], "relaxed_in": "r²SCAN", "starting_structure": "a calculated one from the Alexandria database"}, "ground_state": {"method": "r²SCAN", "program": "dft", "energy_above_hull_meV_per_atom": 11, "magnetic_order": "ferromagnetic", "kind_of_order_is_decided_in_this_method": false}, "notes_on_the_results": {"notes": ["The plasma frequency is 5.49 eV along a, 5.32 along c and 5.06 along b, with a root mean square of 5.29.", "The resistivity times λ is 7.57 × 10⁻¹⁶ Ω m² along a, 8.38 along c and 9.34 along b, with a harmonic mean of 8.37.", "The mean plasma frequency is 3.96 eV for the majority spin and 3.51 eV for the minority spin, which add in squares. In these sums the two spins have 0.45 and 0.77 states per eV and atom, with root-mean-square velocities of 4.54 and 3.06 × 10⁵ m/s. With one relaxation time, the current's spin polarisation is 12%, in favour of the majority spin.", "The remaining notes are on the crystal's structure and ground state.", "The magnetic order is undecided, since the lowest states are too close to rank with confidence. DFT often gives a metal weak moments that the real one lacks, so this one's may not be real."]}, "run_times": {"this_property": ["r²SCAN single point with band energies, 11 runs (6 atoms, 972 k-points, spin-polarised): from 17 s (bands at 480 k-points) to 24 s (bands at 320 k-points) on 16 vCPUs (AMD EPYC), summing to 3.7 min.", "BoltzTraP2, band interpolation and Boltzmann transport, 4 runs (6 atoms, 17 bands): from 28 s (375 irreducible k-points) to 70 s (2,448 irreducible k-points) on 4 vCPUs (AMD EPYC), summing to 3.2 min.", "Together these used 72 vCPU-minutes."]}}